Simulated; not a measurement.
{"formula": "CsK2RuCl8", "space_group": "P2/m", "property": "Bader charges", "method": {"name": "r²SCAN+rVV10, with Bader's analysis of the density", "program": "our DFT code", "known_error": "In our tests on over 100 crystals, our DFT code's and VASP's mean charges of an element differed by 0.01 e in the median, and by about 0.3 e at most, in perchlorates, where our DFT code's match a calculation with all the electrons."}, "notes": ["Sites are numbered by element in the order of the structure's list, and are given only where an element's atoms differ by 0.05 e or more.", "A Bader charge is not an oxidation state: in a salt it's usually smaller, and in an alloy it also counts how the atoms share the space.", "Our own script averages the atoms' charges, and gives any maximum of the density on a bond between two like atoms of a non-metal or metalloid to those atoms.", "Electrons between the atoms, as in an electride, count as an atom's unless the density has a maximum there.", "The remaining notes are on the crystal's structure and ground state.", "Without a U, r²SCAN+rVV10 can turn an insulating oxide or halide with moments into a metal.", "r²SCAN+rVV10 can give a metal moments that are too large, or that the real one lacks, and can choose the wrong order."], "caution": "The crystal's structure or ground state is in some doubt; see the notes after the results.", "values": {"mean_charges_e": {"Cs": 0.89, "K": 0.86, "Ru": 1.43, "Cl": -0.5}, "charges_of_unlike_sites_e": {"Cl1": -0.54, "Cl2": -0.43, "Cl3": -0.52}, "mean_basin_volumes_Å3": {"Cs": 37.1, "K": 19.5, "Ru": 12.5, "Cl": 29.0}}, "structure": {"cell": {"a": 5.591, "b": 6.661, "c": 9.048, "beta": 107.14}, "sites": [["Cs", "1a", 0, 0, 0], ["K", "2n", 0.3475, 0.5, 0.6876], ["Ru", "1c", 0, 0, 0.5], ["Cl", "2m", 0.3501, 0, 0.7219], ["Cl", "2n", 0.2462, 0.5, 0.002], ["Cl", "4o", 0.1717, 0.2469, 0.3798]], "relaxed_in": "r²SCAN+rVV10", "starting_structure": "a calculated one from the Alexandria database"}, "ground_state": {"method": "r²SCAN+rVV10", "program": "our DFT code", "energy_above_hull_meV_per_atom": 50, "magnetic_order": "ferrimagnetic", "kind_of_order_is_decided_in_this_method": false}, "notes_on_the_results": {"notes": ["The remaining notes are on the crystal's structure and ground state.", "The ground state leaves out spin–orbit coupling, which is strong on Ru, and can change or remove the moments, and with them the order and any gap."]}, "run_times": {"this_property": ["Our DFT code, r²SCAN+rVV10 single point with Bader charges (24 atoms, 168 k-points, spin-polarised): 4.3 min on 16 vCPUs (Intel Xeon)."]}}